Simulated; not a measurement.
{"formula": "HfRh3", "space_group": "Pm-3m", "property": "sound speeds, the Debye temperature, and rough estimates of the thermal conductivity", "method": {"name": "Christoffel's equation for sound, starting from the crystal as relaxed in rVV10", "program": "VASP 6.6.1", "run_in": "rVV10", "by_quantity": ["Debye temperature, longitudinal speed of sound, transverse speed of sound: rVV10, from the elastic constants"], "in_general": "The elastic constants, from strained cells in the ground state's own method, give the speeds and the Debye temperature. Cahill's model gives the conductivity of a glass, and Slack's formula a rough one for the crystal, with no scattering calculated and the anharmonicity guessed from Poisson's ratio. In our test on 51 measured crystals, with r²SCAN's elastic constants, Slack's was typically off by a factor of 2.6, either way. The ground state's own program gives the stresses. Our own scripts fit the elastic constants to them, and apply the published formulas."}, "values": {"longitudinal_sound_speed_of_a_polycrystal_in_km/s": 5.3, "shear_sound_speed_of_a_polycrystal_in_km/s": 2.94, "Debye_mean_of_the_sound_speeds_in_km/s": 3.25, "highest_sound_speed_in_any_direction_in_km/s": 5.63, "lowest_sound_speed_in_any_direction_in_km/s": 2.4, "acoustic_impedance_of_a_polycrystal_in_MRayl": 68.3, "Debye_temperature_from_the_elastic_constants_in_K": 386, "least_lattice_thermal_conductivity_at_300_K_by_Cahill's_model_in_W/(m_K)": 0.89, "lattice_thermal_conductivity_at_300_K_by_Slack's_formula_in_W/(m_K)": null}, "structure": {"cell": {"a": 3.976}, "sites": [["Hf", "1a", 0, 0, 0], ["Rh", "3c", 0, 0.5, 0.5]], "relaxed_in": "rVV10", "starting_structure": "a measured one from the Crystallography Open Database"}, "notes_on_the_results": {"notes": ["Sound, from the elastic constants by VASP's rVV10: in a polycrystal 5.30 km/s lengthwise and 2.94 in shear, from a bulk modulus of 214 GPa, a shear modulus of 111 GPa and a density of 12.87 g/cm³. Its acoustic impedance is 68.3 MRayl.", "The three waves' speeds in km/s are 4.93, 3.36 and 3.36 along a. Over all directions they range from 2.40 to 5.63.", "Debye temperature: 386 K, from a mean speed of 3.25 km/s, which is over the single crystal's directions and weights the slowest waves most.", "Cahill's model gives 0.89 W/(m K) at 300 K for the conductivity that its lattice would have as a glass, which is roughly the least that it could have.", "In rVV10 it is a metal, whose electrons carry and scatter heat, so Slack's estimate is left out."]}, "run_times": {"this_calculation": ["The learned potential PET-OMat, finite-difference Hessian to precondition DFT's relaxation, 2 runs (4 atoms): 1 s each on 4 vCPUs (AMD EPYC).", "VASP, rVV10 relaxation in a fixed cell for the elastic constants, 2 runs (4 atoms, 19×19×19 k-mesh, 1 step): 5.6 to 6.1 min each on 16 vCPUs (AMD EPYC).", "Together these used 3.1 vCPU-hours."]}}